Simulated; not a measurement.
{"formula": "W7MoSe16", "space_group": "P-6m2", "property": "dielectric response", "method": {"name": "r²SCAN perturbation theory for the field, and r²SCAN+rVV10 finite displacements for the vibrations, at 0 K", "program": "dft"}, "notes": ["In our tests on crystals that have gaps under 1.5 eV and no Pb or Bi, the electronic permittivity was up to 40% off.", "The indices and the reflectance, at normal incidence, hold well below the gap and above the vibrations, and the polarisability is by Clausius and Mossotti's relation. A single permittivity is a mean over directions, and the single index and the reflectance follow from the mean electronic permittivity. The principal indices are listed lowest first, and the birefringence is their spread.", "Tensors have x along a and y in the plane of a and b, and a Born tensor is that of the atom at its site's listed position, with a row for each direction of the field. An element's sites are numbered in the structure's order.", "The listed frequencies are harmonic, at Γ and transverse, with each degenerate set given once. Stability away from Γ wasn't calculated.", "The static permittivity is for a cell that keeps its shape, so it leaves out any part from a piezoelectric strain.", "The values leave out spin–orbit coupling."], "caution": "Some of these results are doubtful; see the notes after them.", "values": {"static_permittivity": 12.0, "electronic_permittivity": 11.9, "ionic_permittivity": 0.16, "refractive_index": 3.44, "principal_refractive_indices": [2.524, 3.822, 3.822], "birefringence": 1.298, "reflectance_below_the_gap": 0.302, "electronic_polarisability_Å3_per_formula_unit": 92.8, "static_permittivity_tensor": [[14.8, 0, 0], [0, 14.8, 0], [0, 0, 6.41]], "electronic_permittivity_tensor": [[14.6, 0, 0], [0, 14.6, 0], [0, 0, 6.37]], "born_charges_e": [{"site": "W1", "mean": -0.91, "tensor": [[-1.07, 0, 0], [0, -1.07, 0], [0, 0, -0.59]]}, {"site": "W2", "mean": -0.92, "tensor": [[-1.08, 0, 0], [0, -1.08, 0], [0, 0, -0.6]]}, {"site": "W3", "mean": -0.82, "tensor": [[-1.03, 0.12, 0], [0.12, -0.9, 0], [0, 0, -0.51]]}, {"site": "Mo", "mean": -1.59, "tensor": [[-1.92, 0, 0], [0, -1.92, 0], [0, 0, -0.92]]}, {"site": "Se1", "mean": 0.42, "tensor": [[0.48, 0, 0], [0, 0.48, 0], [0, 0, 0.31]]}, {"site": "Se2", "mean": 0.46, "tensor": [[0.54, 0, 0], [0, 0.54, 0], [0, 0, 0.29]]}, {"site": "Se3", "mean": 0.53, "tensor": [[0.63, 0.02, -0.01], [0.02, 0.66, 0.01], [-0.03, 0.02, 0.31]]}, {"site": "Se4", "mean": 0.46, "tensor": [[0.54, 0, 0], [0, 0.54, 0], [0, 0, 0.29]]}], "infrared_active_frequencies_cm-1": [22, 38, 99, 103, 124, 130, 140, 144, 211, 217, 231, 232, 241, 244, 248, 258, 259, 266, 280, 292, 309, 333], "permittivity_that_each_adds": [0.0, 0.0, 0.0, 0.0, 0.0, 0.0, 0.0, 0.0, 0.0, 0.0, 0.0, 0.0, 0.0, 0.02, 0.06, 0.02, 0.0, 0.0, 0.0, 0.03, 0.01, 0.01], "other_optical_frequencies_cm-1": [98, 101, 121, 127, 129, 132, 173, 175, 191, 192, 194, 194, 210, 216, 227, 232, 240, 241, 250, 254, 257, 259, 265, 266], "highest_polar_longitudinal_frequency_cm-1": 334}, "structure": {"cell": {"a": 6.602, "c": 13.143}, "sites": [["W", "1a", 0, 0, 0], ["W", "3j", 0.5, 0.5, 0], ["W", "3k", 0.8327, 0.1673, 0.5], ["Mo", "1d", "1/3", "2/3", 0.5], ["Se", "2g", 0, 0, 0.3737], ["Se", "2h", "1/3", "2/3", 0.1267], ["Se", "6n", 0.5001, 0.4999, 0.3734], ["Se", "6n", 0.8333, 0.1667, 0.1267]], "relaxed_in": "r²SCAN+rVV10", "starting_structure": "an ordered model of a disordered alloy, made by putting other elements into a structure from the Materials Project or the Crystallography Open Database and relaxing it with the learned potential PET-OMat"}, "ground_state": {"method": "r²SCAN+rVV10", "program": "dft", "energy_above_hull_meV_per_atom": 0, "magnetic_order": "none"}, "notes_on_the_results": {"notes": ["The least direct gap is only 1.34 eV in r²SCAN, whose gaps are usually too narrow, so the electronic permittivity and the figures that follow from it may be too large. In our tests r²SCAN's ε∞ was 7% above measurement in GaAs, but 29% in Cu₂O, whose band edge has d states.", "Of the 0.16 that the ions add to the mean permittivity, 0.06 comes from the vibration at 248 cm⁻¹ (kinetic energy 54% Se and 46% W), 0.03 from that at 292 cm⁻¹ (60% Mo and 39% Se) and 0.02 from that at 258 cm⁻¹ (62% Se and 34% W). The polar vibrations' mean frequency, weighted by what each adds and taken over inverse squares, is 261 cm⁻¹. That leaves out those under 244 cm⁻¹, which together add under 0.01.", "The lowest optical vibration's kinetic energy is 49% W and 48% Se, and the highest one's 48% Mo, 40% Se and 11% W.", "The remaining notes are on the crystal's structure and ground state.", "At its size, the gap in r²SCAN+rVV10 is typically 20 to 40% too narrow, by our tests, and can be under half the real one."], "on_the_method": {"known_error": "In our tests against measurements, in r²SCAN, electronic permittivities over 5, in transition metals' compounds, were typically 16% too high (12 crystals), and static ones under 20 in those compounds were 13% off (10, mostly measured at room temperature)."}}, "run_times": {"this_property": ["r²SCAN+rVV10 finite-difference Γ-point phonons with their ground state (24 atoms, 75 k-points): 9.5 min on 16 vCPUs (AMD EPYC).", "r²SCAN DFPT permittivity and Born charges with their ground state (24 atoms, 75 k-points, 75-point k-mesh for the density and further k-points of its own for the field's response): 4.0 min on 4 vCPUs (AMD EPYC 9R45).", "Together these used 2.8 vCPU-hours."]}}